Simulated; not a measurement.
{"formula": "ScN", "space_group": "Fm-3m", "property": "a calculation that gave no result", "of": {"calculation": "a random alloy's supercell", "settings": {"element": "Sc", "by": "Np", "share": 0.75}}, "method": {"name": "a random alloy's supercell, for the crystal as relaxed in r²SCAN", "program": "dft"}, "caution": "The crystal's structure or ground state is in some doubt; see the notes after the results.", "structure": {"cell": {"a": 4.498}, "sites": [["Sc", "4a", 0, 0, 0], ["N", "4b", 0.5, 0.5, 0.5]], "relaxed_in": "r²SCAN", "starting_structure": "a measured one from the Crystallography Open Database"}, "ground_state": {"method": "r²SCAN", "program": "dft", "energy_above_hull_meV_per_atom": 0, "magnetic_order": "none"}, "notes_on_the_results": {"notes": ["It was stopped before it finished.", "The remaining notes are on the crystal's structure and ground state.", "In r²SCAN, a gap as narrow as this crystal's is often half the real one, or less."]}, "run_times": {"this_calculation": ["The learned potential PET-OMat, first guess at the structure, which DFT may not use (2 atoms): 5 s on 4 vCPUs (AMD EPYC).", "r²SCAN single point, 7 runs (spin-polarised): from 3 s (2 atoms, 7×7×7 k-mesh) to 31 s (8 atoms, 432 k-points, light settings) on 4 vCPUs (Intel Xeon), summing to 2.2 min.", "r²SCAN single point (8 atoms, 2,000 k-points, spin-polarised): 75 s on 16 vCPUs (Intel Xeon).", "r²SCAN relaxation, 3 runs (2 atoms, spin-polarised): from 31 s (15×15×15 k-mesh, 6 steps) to 43 s (20×20×20 k-mesh, 4 steps) on 4 vCPUs (Intel Xeon), summing to 1.8 min.", "r²SCAN relaxation, 4 runs (spin-polarised): from 24 s (4 atoms, 784 k-points, 6 steps) to 1.7 min (8 atoms, 2,000 k-points, 4 steps) on 16 vCPUs, summing to 5.1 min.", "r²SCAN single point with band energies (2 atoms, 20×20×20 k-mesh, bands at 232 k-points, spin-polarised): 18 s on 4 vCPUs (Intel Xeon).", "The learned potential PET-OMat, relaxations of the shaken end members, with the choice of their supercell (60 atoms): 20 s on 4 vCPUs (Intel Xeon).", "icet and the learned potential PET-OMat, search for a special quasirandom structure, and its relaxation to start DFT from (60 atoms): 26 s on 4 vCPUs (Intel Xeon).", "r²SCAN relaxation, with its SCF unconverged (60 atoms, 60 k-points, spin-polarised): 54 min on 16 vCPUs (Intel Xeon).", "r²SCAN relaxation, out of memory (60 atoms, 60 k-points, spin-polarised): 4 s on 32 vCPUs (Intel Xeon).", "r²SCAN relaxation, unfinished (60 atoms, 60 k-points, spin-polarised): 7.5 h on 16 vCPUs (Intel Xeon).", "Together these used 137 vCPU-hours."]}}